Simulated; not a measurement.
{"formula": "Y2Mo3O12", "space_group": "Pba2", "property": "point defect", "of": {"defect": "Cl on O's site", "site": ["O", "4c", 0.1823, 0.3746, 0.6427]}, "method": {"name": "HSE06 supercell at one k-point, with the atoms held where r²SCAN left them after a search in PBEsol, and corrected for its size", "program": "VASP 6.6.1, with our DFT code for the band gap and the permittivities, and pydefect 0.10.1 for the correction"}, "notes": ["Only the nearest neighbours are listed, so longer bonds may be left out.", "In such a compound of Mo, HSE06's gap may be too wide as well as too narrow, and the levels' depths err with it.", "The remaining notes are on the crystal's structure and ground state.", "A real form can lie above another if it is made at high pressure or temperature. DFT can also misrank two forms, as r²SCAN puts rutile above anatase, and hcp Co above bcc.", "In a wide-gap oxide of Ti, V, Nb, Ta, Mo or W, the gap in r²SCAN is typically 0 to 15% below the measured edge of absorption, by our tests."], "caution": "The crystal's structure or ground state is in some doubt; see the notes after the results.", "structure": {"cell": {"a": 10.319, "b": 10.353, "c": 10.601}, "sites": [["Y", "4c", 0.0067, 0.1876, 0], ["Y", "4c", 0.1878, 0.5038, 0.4744], ["Mo", "4c", 0.0026, 0.7937, 0.38], ["Mo", "4c", 0.205, 0.5119, 0.0936], ["Mo", "4c", 0.2422, 0.7563, 0.7368], ["O", "4c", 0.0065, 0.3726, 0.4284], ["O", "4c", 0.0224, 0.1951, 0.2166], ["O", "4c", 0.1188, 0.1168, 0.4566], ["O", "4c", 0.1141, 0.3854, 0.0278], ["O", "4c", 0.122, 0.8291, 0.8306], ["O", "4c", 0.1279, 0.9945, 0.0476], ["O", "4c", 0.1446, 0.1807, 0.837], ["O", "4c", 0.1546, 0.665, 0.0419], ["O", "4c", 0.1589, 0.8475, 0.4185], ["O", "4c", 0.1695, 0.6421, 0.6363], ["O", "4c", 0.1823, 0.3746, 0.6427], ["O", "4c", 0.1921, 0.5105, 0.2583]], "relaxed_in": "r²SCAN", "starting_structure": "a measured one from the Crystallography Open Database"}, "values": {"host_band_gap_eV": 5.03, "stable_charges": [1, 0], "transition_levels": [{"charges": "+1/0", "above_valence_band_eV": 3.94, "below_conduction_band_eV": 1.1}]}, "ground_state": {"method": "r²SCAN", "program": "our DFT code", "energy_above_hull_meV_per_atom": 7, "magnetic_order": "none"}, "notes_on_the_results": {"notes": ["Charges from +1 to −1 were calculated, in a supercell of 68 atoms whose images lie 10.3 Å apart. There, at one mean-value k-point, away from Γ, VASP relaxed 13 defect structures with PBEsol, and then, with r²SCAN, the best at each charge that the defect held. A relaxation stops, often at its first step in the second functional, once it is predicted to gain under 4 meV more in the first or 8 meV in the second, and that gain is counted. One that runs out of steps may have up to 50 meV left. The size correction (after Kumagai and Oba) uses a static permittivity of 8.2 to 8.4 by axis. Of three sites it is on the one that is lowest at a charge of +1, by 0.58 and 0.95 eV in PBEsol. Its other charges were started only there, and on another site its levels may differ. Of the twelve sites that O has, only three were calculated.", "VASP then ran HSE06 on three of the defect's structures and on the perfect cell, with the atoms held. Those are the states that were stable in r²SCAN or might become so, and the hybrid hasn't tested any other charge. The valence-band top is the perfect cell's highest level, moved by r²SCAN's step from its k-point to the true top, and the gap of 5.0 eV is HSE06's by our DFT code.", "As the Fermi level rises through the gap, the defect's charge goes from +1 to 0. (+1/0) lies 3.94 eV above the valence-band top and 1.10 eV below the conduction-band bottom. No negative state was found to be stable in the gap.", "Counting from the valence-band top, the study from r²SCAN's energies, in the same gap, has (+1/0) at 4.06 eV.", "At a charge of +1, it has 1 Mo at 2.26 Å and 1 Y at 2.97 Å, where O had 1 Mo at 1.76 Å and 1 Y at 2.23 Å, and lies 1.0 Å off the site. At a charge of 0, with one unpaired electron and 79% of the atoms' spin on one Mo, it has 1 Mo at 2.34 Å and 1 Y at 2.88 Å, where O had 1 Mo at 1.76 Å and 1 Y at 2.23 Å, and lies 1.1 Å off the site.", "The remaining notes are on the crystal's structure and ground state.", "The crystal lies 7 meV per atom above another structure of this formula, one built by analogy with a form of Sm₂Mo₃O₁₂, in space group C2/c."], "on_the_method": {"known_error": "Twenty donors' levels were 0.13 eV from measured ones on average, but the eight deeper than 0.1 eV were 0.3 off and the worst 1.2."}}, "run_times": {"this_property": ["Our DFT code, r²SCAN single point (68 atoms, 3×3×3 k-mesh): 26 s on 16 vCPUs (AMD EPYC).", "Our DFT code, HSE06 single point with band energies (68 atoms, 4 k-points, bands at 2 k-points): 5.6 min on 32 vCPUs (AMD EPYC).", "Our DFT code, r²SCAN single point with band energies (68 atoms, 3×3×3 k-mesh, bands at 4 k-points): 28 s on 16 vCPUs (AMD EPYC).", "Our DFT code, r²SCAN DFPT Γ-point phonons, permittivity and Born charges with their ground state (68 atoms, 3×3×3 k-mesh, further k-points of its own for the field's response): 20 min on 16 vCPUs (AMD EPYC).", "pydefect, finite-size charge corrections, 14 runs: 2 to 3 s each on 4 vCPUs, summing to 30 s.", "Its runs, timed or not, include those on the perfect crystal, and the semilocal search for the defect's structures."]}}